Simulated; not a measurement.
{"formula": "CaLaAu2Zn2", "space_group": "P-3m1", "property": "electric field gradients and quadrupole couplings", "method": {"name": "r²SCAN", "program": "dft", "known_error": "These runs use's own PAW data, which differ from the ground state's."}, "notes": ["The gradients are for atoms at rest. Vzz is the tensor's principal value of largest size. A coupling is the size of eQVzz/h, for the isotope's tabulated quadrupole moment Q (Stone, IAEA, INDC(NDS)-0833, 2021).", "Spin–orbit coupling is left out, which can move the gradients at and beside Au. In our tests it moved some heavy elements' by next to nothing, and Bi's in Bi₂Se₃ by over half."], "caution": "Some of these results are doubtful; see the notes after them.", "values": {"sites": {"Ca": {"Vzz_1e21_V_per_m2": -0.93, "asymmetry": 0.0, "isotope": "43Ca", "quadrupole_coupling_size_MHz": 0.919, "highest_NQR_line_MHz": 0.197}, "La": {"Vzz_1e21_V_per_m2": -5.85, "asymmetry": 0.0, "isotope": "139La", "quadrupole_coupling_size_MHz": 29.2, "highest_NQR_line_MHz": 6.25}, "Au": {"Vzz_1e21_V_per_m2": 33.4, "asymmetry": 0.0, "Vzz_axis": "along c", "isotope": "197Au", "quadrupole_coupling_size_MHz": 442, "highest_NQR_line_MHz": 221}, "Zn": {"Vzz_1e21_V_per_m2": 9.8, "asymmetry": 0.0, "isotope": "67Zn", "quadrupole_coupling_size_MHz": 28.9, "highest_NQR_line_MHz": 8.67}}}, "structure": {"cell": {"a": 4.547, "c": 7.589}, "sites": [["Ca", "1a", 0, 0, 0], ["La", "1b", 0, 0, 0.5], ["Au", "2d", "1/3", "2/3", 0.2422], ["Zn", "2d", "1/3", "2/3", 0.764]], "relaxed_in": "r²SCAN", "starting_structure": "a calculated one from the Alexandria database"}, "ground_state": {"method": "r²SCAN", "program": "dft", "energy_above_hull_meV_per_atom": 18, "magnetic_order": "none"}, "notes_on_the_results": {"notes": ["By Löwdin's projections in the DFT code, Au's d orbitals hold 9.68 electrons, and dxy + dx²−y² − (dxz + dyz)/2 − dz² is −0.02, with z along the axis of Vzz. These counts move charge from anions to cations, so they compare only between sites with like neighbours, and to about 0.03 electron. A positive imbalance makes Vzz more positive, but uneven p orbitals, which aren't counted, often outweigh it.", "The gradient at Au is less sure than the known error says. Those of linear gold(I) were 11 to 38% too small, and those of square-planar gold(III) up to 1.9 mm/s off, most of all where the measured one is near zero.", "At Ca, La and Zn, a coarser mesh of k-points may change the gradient by up to a quarter, or by 0.04 × 10²¹ V/m² where it is small."]}, "run_times": {"this_property": ["r²SCAN single point with electric field gradients (6 atoms, 3,564 k-points): 54 s on 4 vCPUs (Intel Xeon).", "r²SCAN single point with electric field gradients on a coarser k-mesh as a check (6 atoms, 1,728 k-points): 22 s on 4 vCPUs (Intel Xeon).", "r²SCAN single point (6 atoms, 847 k-points): 21 s on 4 vCPUs (AMD EPYC).", "Together these used 6.5 vCPU-minutes."]}}